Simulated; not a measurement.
{"formula": "Hg2SiF8", "space_group": "C2/m", "property": "refractive index and optical absorption", "method": {"name": "r²SCAN by independent particles, moved to HSE06's gap, without excitons, local fields, phonons or spin–orbit coupling", "program": "dft", "known_error": "In our tests on 54 crystals with direct gaps over 1.2 eV, it missed the refractive index measured below the gap by 3% on average, while Abbe numbers were about a quarter too high, and absorption near the edge was often only half the measured."}, "notes": ["If p, d or f levels of Hg form a band edge, spin–orbit coupling mixes them, which can brighten a weak or forbidden transition, though not one that parity forbids, and can shrink the spread between polarisations.", "The onsets share the error of HSE06's gap. In our tests on 150 semiconductors to which it gave 1 to 4 eV, HSE06 missed the measured gap by 0.3 eV on average, and was up to about 1 eV too narrow in ionic ones.", "The remaining notes are on the crystal's structure and ground state.", "The gap of a halide in r²SCAN is typically 25 to 35% too narrow, by our tests.", "With spin–orbit coupling a gap in r²SCAN is usually too narrow, so it needn't be nearer the real one than the gap without."], "caution": "Some of these results are doubtful; see the notes after them.", "structure": {"cell": {"a": 9.21, "b": 7.149, "c": 4.526, "beta": 99.38}, "sites": [["Hg", "4i", 0.347, 0, 0.1911], ["Si", "2a", 0, 0, 0], ["F", "4i", 0.1197, 0, 0.3266], ["F", "4i", 0.4035, 0, 0.7151], ["F", "8j", 0.1059, 0.1658, 0.8717]], "relaxed_in": "r²SCAN", "starting_structure": "a calculated one from the Alexandria database"}, "values": {"refractive_index_at_long_wavelengths": 1.59, "electronic_permittivity": 2.53, "refractive_index_at_589_nm": 1.61, "refractive_index_at_589_nm_by_polarisation": {"along b": 1.55, "at 29° from a": 1.63, "at 20° from c": 1.65}, "birefringence_at_long_wavelengths": 0.089, "birefringence_at_589_nm": 0.101, "abbe_number": 41, "onset_of_direct_absorption_at_1_per_μm_eV": 4.55, "onset_above_band_gap_eV": 0.72, "onset_of_direct_absorption_at_10_per_μm_eV": 5.39, "direct_absorption_at_589_nm_per_μm": 0, "efficiency_of_an_ideal_solar_cell_0.5_μm_thick_by_direct_absorption_percent": 0.0}, "ground_state": {"method": "r²SCAN", "program": "dft", "energy_above_hull_meV_per_atom": 31, "magnetic_order": "none"}, "notes_on_the_results": {"notes": ["Every transition is moved up by 1.39 eV, which makes the least direct gap 4.48 eV, as in HSE06. The band gap in HSE06 is 3.83 eV, and without phonons nothing is absorbed between the two.", "The transition across r²SCAN's least direct gap, at Γ, is forbidden or nearly so: its Kane energy 2|p|²/m is under 0.01 eV. The first transition at that point whose mean Kane energy is 1 eV or more lies 0.90 eV higher.", "Some polarisation reaches 1 per μm at 4.50 eV, and at 5.16 eV all of them do, a spread of 0.66 eV. The first polarisation lies at 4° from c and the last perpendicular to the bc plane, 87° apart.", "Up to 11 eV, the mean ε₂, smoothed by 0.1 eV, has a peak of 1.6 at 7.2 eV.", "Spin–orbit coupling, which is left out, narrows the least direct gap by 0.17 eV, and may move the onsets by as much."]}, "run_times": {"this_property": ["HSE06 single point with band energies (11 atoms, 75 k-points, bands at 6 k-points): 19 s on 16 vCPUs (Intel Xeon).", "r²SCAN single point with independent-particle optics (11 atoms, 120 k-points, 60-point k-mesh for the optics, 83 bands, k·p interpolation between the k-points): 56 s on 4 vCPUs (Intel Xeon).", "r²SCAN single point with independent-particle optics (11 atoms, 120 k-points, 1 k-point for the optics, 18 empty bands): 22 s on 4 vCPUs (Intel Xeon).", "Together these used 10 vCPU-minutes."]}}